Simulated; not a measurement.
{"formula": "YSc2ZrAs4", "space_group": "P2/m", "property": "relaxed structure and formation energy", "method": {"name": "r²SCAN", "program": "dft", "known_error": "On compounds other than oxides and halides in our tests, it missed measured formation enthalpies by 0.06 eV per atom and volumes by 1.6% on average. Its competing phases and elements may have used any of our builds. Put on one zero, their energies agreed within 0.13 meV per atom in nine of ten, but about one magnetic run in fifty ended in another state."}, "notes": ["A learned potential took the relaxation's first steps, and DFT finished it. No distortion of lower symmetry was looked for, except any that an order of spins or orbitals brings, so the crystal may be unstable against one.", "The hull is built from a list of measured and predicted phases of these elements, in the same method. Most of those were relaxed by a learned potential and then loosely by DFT, which in a few left the potential's cell as it was.", "In our tests the cohesive energies of 22 transition metals missed by 0.4 eV per atom on average, and a compound carries its elements' errors in proportion.", "The states at the Fermi level are averaged over about 0.1 eV.", "A label such as Sc1 counts that element's sites, in the structure's order.", "Our list of phases has no other structure of this formula, so none was compared."], "values": {"formation_energy_eV_per_atom": -1.57, "energy_above_hull_meV_per_atom": 20, "cohesive_energy_eV_per_atom": 5.24, "band_gap_eV": 0.0, "states_at_fermi_level_per_eV_per_atom": 0.23, "unenhanced_sommerfeld_coefficient_mJ_per_K2_per_mol_of_atoms": 0.54, "density_g_per_cm3": 5.54, "volume_Å3_per_atom": 21.36, "magnetic_order": "none", "dimensions_of_bonding": 3, "is_polar": false, "nearest_neighbours_Å": {"Sc–As": 2.71, "Zr–As": 2.77, "Y–As": 2.83}, "neighbours": {"Y": "6 As at 2.83 Å [YAs₆ octahedron]", "Sc1": "6 As at 2.78 Å [ScAs₆ octahedron]", "Sc2": "6 As (2 at 2.71 and 4 at 2.72 Å) [ScAs₆ octahedron]", "Zr": "6 As (2 at 2.77 and 4 at 2.78 Å) [ZrAs₆ octahedron]", "As1": "3 Sc (1 at 2.71 and 2 at 2.78 Å), 2 Zr at 2.78 Å and 1 Y at 2.83 Å", "As2": "3 Sc (2 at 2.72 and 1 at 2.78 Å), 1 Zr at 2.77 Å and 2 Y at 2.83 Å"}, "shortest_distances_of_other_pairs_Å": {"Y–Sc": 3.92, "Sc–Zr": 3.92, "Y–Y": 3.92, "Sc–Sc": 3.92, "Zr–Zr": 3.92, "Y–Zr": 3.93}, "lowest_mixture_of_other_formulas": [{"formula": "Sc5ZrAs6", "space_group": "C2/m", "share_of_atoms": 0.6, "formation_energy_eV_per_atom": -1.56, "structure_is_from": "Alexandria"}, {"formula": "YAs", "space_group": "Fm-3m", "share_of_atoms": 0.25, "formation_energy_eV_per_atom": -1.816, "structure_is_from": "the Materials Project"}, {"formula": "ZrAs", "space_group": "P6_3/mmc", "share_of_atoms": 0.15, "formation_energy_eV_per_atom": -1.332, "structure_is_from": "the Materials Project"}], "energy_above_that_mixture_meV_per_atom": 20}, "structure": {"cell": {"a": 6.781, "b": 3.925, "c": 6.807, "beta": 109.36}, "sites": [["Y", "1a", 0, 0, 0], ["Sc", "1e", 0.5, 0.5, 0], ["Sc", "1g", 0.5, 0, 0.5], ["Zr", "1f", 0, 0.5, 0.5], ["As", "2m", 0.2551, 0, 0.7447], ["As", "2n", 0.2601, 0.5, 0.2608]], "relaxed_in": "r²SCAN", "before_relaxation": {"source": "a calculated one from the Alexandria database", "space_group": "P2/m", "cell": {"a": 6.789, "b": 3.936, "c": 6.821, "beta": 109.37}, "sites": [["Y", "1a", 0, 0, 0], ["Sc", "1e", 0.5, 0.5, 0], ["Sc", "1g", 0.5, 0, 0.5], ["Zr", "1f", 0, 0.5, 0.5], ["As", "2m", 0.2559, 0, 0.7452], ["As", "2n", 0.2609, 0.5, 0.2607]]}}, "notes_on_the_results": {"notes": ["Through its 6 As, Y shares edges with 2 Y, 6 Sc and 4 Zr, and corners with 6 Sc. Through its 6 As, Sc1 shares edges with 4 Y, 6 Sc and 2 Zr, and corners with 6 Zr. Through its 6 As, Sc2 shares edges with 2 Y, 6 Sc and 4 Zr, and corners with 6 Y. Through its 6 As, Zr shares edges with 4 Y, 6 Sc and 2 Zr, and corners with 6 Sc.", "The formation energy is relative to hcp Y (ferromagnetic in r²SCAN, unlike the real metal; the moments lower that metal by about 40 meV per Y atom), hcp Sc (ferromagnetic in r²SCAN, unlike the real metal; the moments lower that metal by about 40 meV per Sc atom), ω-Zr (lower in r²SCAN than its usual form) and black As (not its usual form).", "No lower state came from starting with parallel or opposed spins."]}, "run_times": {"relaxation_and_ground_state": ["The learned potential PET-MAD, first guess at the structure, which DFT may not use (8 atoms): 15 s on 4 vCPUs (AMD EPYC).", "r²SCAN single point, 8 runs (8 atoms): from 12 s (200 k-points, light settings) to 21 s (200 k-points, spin-polarised, light settings) on 4 vCPUs (AMD EPYC), summing to 2.0 min.", "r²SCAN single point, 5 runs: from 11 s (8 atoms, 540 k-points) to 16 s (16 atoms, 120 k-points, spin-polarised, light settings) on 16 vCPUs (AMD EPYC), summing to 62 s.", "r²SCAN relaxation (8 atoms, 240 k-points, 5 steps): 12 s on 16 vCPUs (AMD EPYC).", "r²SCAN single point with band energies (8 atoms, 250 k-points, bands at 366 k-points): 11 s on 16 vCPUs (AMD EPYC).", "Together these used 32 vCPU-minutes."]}}